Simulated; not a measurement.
{"material": "amorphous SiO₂/largely crystalline HfO₂ with an oxide layer of 75% Gd and 25% Ca", "family": "dipole layers between amorphous silica and largely crystalline hafnia", "design": {"dopant": "Gd", "codopant": "Ca", "share": 25}, "added_cations_1e14_per_cm2": {"Ca": 1.81, "Gd": 5.44}, "method": "Learned potentials made this structure. NEP89 quenched the two films, and PET-MAD relaxed them, and then, with every mass set to 25 u, melted the middle of the stack at 5000 K, held it at 3200 K for 4.5 ps, cooled it to 1400 K in 9 ps and then to 100 K, and relaxed it. r²SCAN in VASP at 420 eV (PAW, Γ point, dipole correction) then relaxed it for up to 12 steps, towards 0.12 eV/Å. Atoms tagged 0 stayed where the potentials put them, and those tagged 2 moved as one body. A threshold shift is the vacuum step of a blank, which is the same stack with a layer of HfO₂, less this stack's. The learned potential is poor for open 4f shells, so it melted Y in place of Gd, and only the DFT relaxation tells the two apart. There Gd is trivalent, with its 4f electrons held in the core, so their levels are left out of the gap. Our DFT code has no PAW file of Eu, Gd or Yb with 4f in the core, so VASP calculated these cells. The undoped ones are our DFT code's.", "check_against_measurements": "This method missed its check: for six elements, differences between mean shifts were 0.32 V off, where 0.25 was allowed and predicting no change gives 0.44. That supports a large change's direction, and not its size. The other quantities are unchecked. No measured shift was compared for Ca. Measured with Gd alone, in other stacks: about −0.35 V from a cap of unknown dose, though +0.11 V without the gate's silicon overlayer (Caraveo-Frescas et al., Applied Physics Letters, 2012).", "limits": "There is no silicon channel, gate metal or fixed charge, and the layer was put at the interface by hand. The potentials have no explicit long-range electrostatics. PET-MAD's energies favour large dipoles more than r²SCAN's do, so it probably exaggerates differences between layers. The slab's free faces can set its gap. The melt's height is fixed by an assumed volume for each oxide, which the added thickness mostly repeats.", "note": "This is one small glass. Its step scatters from glass to glass by 0.6 to 1.2 V, depending on the layer, so only the mean of many is a prediction. A state's shares are of its weight inside VASP's PAW spheres, and another division would give other shares.", "zero_of_the_shifts": "The blank only adds HfO₂ to HfO₂, which should shift nothing, yet its vacuum step lies 0.26 ± 0.05 V from that of the stack with no layer, for an unknown cause. So the zero of these shifts is unsure by about that much, and those from the blank were mostly more negative than the measured ones.", "threshold_shift_of_all_cells_V": {"mean": -0.67, "standard_error": 0.079, "cells": 127, "mean_from_the_stack_with_no_layer": -0.409}, "r2SCAN": {"vacuum_step_hafnia_less_silica_eV": -0.75, "slab_gap_eV": 4.233, "highest_filled_state_shares": {"O": 0.93, "Si": 0.0, "Hf": 0.07, "Gd": 0.0, "Ca": 0.0}, "lowest_empty_state_shares": {"O": 0.23, "Si": 0.05, "Hf": 0.19, "Gd": 0.49, "Ca": 0.05}, "threshold_shift_V": -1.253, "largest_force_left_eV_per_angstrom": 0.138, "dopants": {"Ca": {"effective_coordination_number": 4.64, "oxygen_bond_angstrom": 2.44, "share_of_its_oxygens_on_Si": 0.6, "share_of_its_oxygens_on_Hf": 0.5}, "Gd": {"effective_coordination_number": 5.68, "oxygen_bond_angstrom": 2.29, "share_of_its_oxygens_on_Si": 0.39, "share_of_its_oxygens_on_Hf": 0.64}}, "Si_O_Si_bridges": 42, "oxygens_on_one_Si": 12, "O_O_bonds": 0}, "structure_from_the_learned_potentials": {"cell_angstrom": [10.5, 10.5, 30.0], "elements": "O O Si O Si Si Si O O O O Si O O O O O O O Si O Si O Si O Si Si O O Si O Si O O O O O Si O O Si O Si Si O O Si O O O O Si Si O O O Si O Si O O O O O O O O Si O Si Si O Hf O O Hf O Hf O O Hf O Hf O O O O O Hf Hf O O Hf O O O O Hf O O Hf O O O O O O O Hf Hf O O O O Hf O Hf O Hf Hf O O Hf Hf Hf O O Hf O O Hf O Hf O O O O Hf O Hf O O O O O O Gd Gd Gd O Gd O O Gd O O O Ca Ca O Gd O O", "tags": "0111000110110110100101010110110110111100010001011111101100011000100111012211111112222121122112112121121111221221212222211222112122222111221121211111111111111111111", "positions_angstrom": [[1.367, 3.552, 9.338], [0.922, 4.909, 11.525], [6.896, 4.861, 9.876], [4.284, 5.216, 12.625], [2.68, 0.043, 7.543], [1.785, 3.06, 7.842], [7.221, 2.867, 6.226], [5.876, 2.467, 14.989], [8.916, 9.254, 11.196], [1.906, 1.447, 7.775], [4.702, 9.693, 13.392], [6.132, 8.801, 13.357], [5.672, 4.278, 8.93], [1.072, 5.717, 16.959], [5.696, 7.247, 13.292], [3.459, 10.0, 8.889], [3.005, 6.975, 18.56], [0.466, 3.497, 6.916], [2.461, 7.602, 8.868], [1.487, 0.909, 12.547], [6.526, 1.433, 5.825], [1.717, 7.789, 14.385], [8.234, 2.994, 7.579], [7.536, 9.966, 10.865], [9.153, 5.465, 6.849], [5.791, 5.812, 12.599], [7.034, 2.491, 11.741], [6.089, 9.77, 7.059], [5.432, 2.725, 12.099], [7.028, 3.448, 14.332], [8.081, 5.749, 9.167], [10.482, 8.997, 11.171], [0.987, 2.235, 11.745], [5.876, 3.805, 6.439], [3.008, 0.441, 12.039], [9.57, 5.556, 13.356], [6.545, 9.16, 11.834], [1.558, 3.544, 10.941], [10.291, 7.312, 8.162], [7.688, 7.738, 7.637], [4.943, 3.433, 7.75], [7.366, 1.033, 11.174], [8.811, 6.591, 7.97], [9.366, 3.856, 6.696], [3.839, 0.305, 6.395], [3.825, 8.534, 11.032], [5.399, 0.698, 6.792], [3.157, 3.459, 11.147], [6.583, 4.828, 13.597], [9.795, 3.956, 18.702], [2.38, 8.612, 13.167], [0.334, 6.042, 12.535], [9.781, 2.666, 17.616], [5.242, 8.067, 8.849], [6.308, 5.828, 11.064], [1.668, 0.964, 14.15], [3.756, 8.474, 9.42], [8.5, 3.417, 5.307], [6.584, 8.789, 8.227], [3.426, 3.152, 13.864], [0.26, 7.476, 11.707], [1.533, 9.385, 7.246], [3.312, 3.668, 7.54], [7.314, 9.8, 9.276], [7.812, 2.61, 13.17], [0.505, 9.265, 9.639], [5.182, 1.82, 7.982], [3.472, 9.403, 12.331], [7.524, 3.58, 10.657], [4.069, 3.602, 12.463], [1.046, 8.33, 8.425], [0.518, 10.187, 12.124], [8.452, 9.705, 23.159], [4.954, 0.64, 24.686], [6.72, 4.352, 18.97], [3.45, 8.776, 17.036], [6.276, 1.719, 18.856], [4.957, 5.937, 18.487], [4.875, 4.722, 16.882], [5.033, 9.439, 21.053], [10.254, 2.776, 20.579], [10.2, 5.573, 22.877], [1.448, 4.454, 23.163], [3.202, 0.317, 22.874], [3.2, 5.564, 22.868], [3.499, 9.418, 19.048], [10.202, 0.322, 22.866], [8.735, 6.757, 16.488], [1.553, 5.56, 18.999], [6.702, 7.04, 24.259], [1.45, 0.639, 24.687], [4.96, 6.954, 20.406], [4.957, 0.374, 19.527], [1.447, 3.081, 24.637], [4.268, 10.413, 16.335], [8.4, 9.465, 20.951], [4.947, 3.082, 24.641], [8.399, 5.549, 19.436], [3.2, 3.038, 22.681], [10.49, 2.982, 16.233], [6.618, 2.929, 20.566], [8.449, 5.892, 24.693], [6.956, 9.117, 14.651], [1.273, 4.266, 20.778], [1.511, 9.379, 21.038], [4.971, 1.659, 21.026], [10.2, 8.295, 22.68], [6.701, 8.294, 22.676], [6.739, 8.156, 20.517], [10.202, 7.043, 24.265], [4.951, 5.891, 24.682], [8.444, 4.21, 21.015], [10.202, 3.046, 22.679], [8.487, 1.696, 20.377], [3.202, 7.037, 24.256], [3.201, 8.29, 22.672], [10.203, 1.789, 24.261], [6.703, 0.321, 22.869], [6.702, 1.787, 24.264], [3.244, 2.978, 20.519], [6.7, 9.593, 18.926], [8.452, 0.639, 24.687], [1.451, 9.704, 23.158], [3.202, 1.787, 24.265], [10.224, 8.05, 20.642], [3.27, 4.471, 19.085], [8.451, 8.334, 24.632], [3.239, 8.016, 20.553], [4.95, 8.332, 24.63], [8.453, 3.081, 24.634], [4.951, 4.449, 23.162], [6.702, 5.568, 22.871], [8.452, 4.456, 23.164], [0.004, 1.559, 18.599], [6.978, 6.884, 18.804], [10.122, 6.643, 19.046], [1.453, 8.333, 24.631], [4.952, 9.703, 23.158], [4.986, 4.136, 21.06], [8.493, 0.167, 18.922], [1.453, 5.892, 24.688], [5.093, 7.546, 17.185], [6.696, 3.042, 22.683], [1.528, 6.904, 20.625], [10.162, 9.38, 19.149], [1.464, 6.26, 13.778], [7.158, 8.258, 16.68], [1.602, 0.19, 19.236], [4.066, 1.127, 14.577], [0.392, 8.447, 14.981], [10.428, 7.991, 17.2], [1.447, 1.76, 20.813], [1.554, 9.614, 17.157], [9.766, 5.122, 15.49], [8.361, 1.898, 17.484], [8.417, 6.917, 20.913], [7.877, 3.923, 15.621], [0.102, 0.268, 15.633], [3.133, 5.171, 15.48], [2.874, 7.537, 15.492], [6.378, 3.078, 17.133], [8.832, 9.679, 17.056], [3.381, 1.576, 19.014]]}, "structure_after_r2SCAN": {"cell_angstrom": [10.5, 10.5, 30.0], "elements": "O O Si O Si Si Si O O O O Si O O O O O O O Si O Si O Si O Si Si O O Si O Si O O O O O Si O O Si O Si Si O O Si O O O O Si Si O O O Si O Si O O O O O O O O Si O Si Si O Hf O O Hf O Hf O O Hf O Hf O O O O O Hf Hf O O Hf O O O O Hf O O Hf O O O O O O O Hf Hf O O O O Hf O Hf O Hf Hf O O Hf Hf Hf O O Hf O O Hf O Hf O O O O Hf O Hf O O O O O O Gd Gd Gd O Gd O O Gd O O O Ca Ca O Gd O O", "tags": "0111000110110110100101010110110110111100010001011111101100011000100111012211111112222121122112112121121111221221212222211222112122222111221121211111111111111111111", "positions_angstrom": [[1.367, 3.552, 9.338], [1.047, 4.972, 11.516], [6.895, 4.875, 9.862], [4.323, 5.251, 12.556], [2.68, 0.043, 7.543], [1.785, 3.06, 7.842], [7.221, 2.867, 6.226], [5.996, 2.597, 14.914], [8.918, 9.243, 11.198], [1.906, 1.447, 7.775], [4.714, 9.763, 13.329], [6.133, 8.853, 13.294], [5.672, 4.278, 8.93], [1.295, 5.823, 16.907], [5.666, 7.31, 13.243], [3.459, 10.0, 8.889], [3.169, 7.208, 18.479], [0.466, 3.497, 6.916], [2.461, 7.602, 8.868], [1.533, 0.942, 12.472], [6.526, 1.433, 5.825], [1.789, 7.893, 14.352], [8.234, 2.994, 7.579], [7.558, 9.985, 10.851], [9.153, 5.465, 6.849], [5.812, 5.878, 12.552], [7.084, 2.518, 11.714], [6.089, 9.77, 7.059], [5.482, 2.739, 12.085], [7.158, 3.57, 14.268], [8.081, 5.749, 9.167], [10.491, 9.027, 11.174], [1.006, 2.291, 11.734], [5.876, 3.805, 6.439], [3.008, 0.459, 11.86], [9.648, 5.585, 13.313], [6.521, 9.19, 11.767], [1.61, 3.579, 10.932], [10.291, 7.312, 8.162], [7.688, 7.738, 7.637], [4.943, 3.433, 7.75], [7.424, 1.049, 11.181], [8.811, 6.591, 7.97], [9.366, 3.856, 6.696], [3.839, 0.305, 6.395], [3.858, 8.522, 11.019], [5.399, 0.698, 6.792], [3.21, 3.443, 11.117], [6.649, 4.929, 13.54], [9.864, 4.138, 18.525], [2.394, 8.688, 13.093], [0.417, 6.092, 12.514], [9.904, 2.803, 17.525], [5.242, 8.067, 8.849], [6.324, 5.873, 11.02], [1.803, 0.999, 14.059], [3.756, 8.474, 9.42], [8.5, 3.417, 5.307], [6.584, 8.789, 8.227], [3.49, 3.237, 13.851], [0.306, 7.513, 11.688], [1.533, 9.385, 7.246], [3.312, 3.668, 7.54], [7.314, 9.8, 9.276], [7.908, 2.707, 13.105], [0.505, 9.265, 9.639], [5.182, 1.82, 7.982], [3.492, 9.459, 12.262], [7.541, 3.594, 10.61], [4.12, 3.637, 12.431], [1.046, 8.33, 8.425], [0.504, 10.251, 12.094], [8.651, 9.937, 23.038], [5.153, 0.873, 24.565], [6.888, 4.552, 18.882], [3.61, 8.917, 16.986], [6.513, 1.885, 18.834], [5.141, 6.117, 18.427], [5.045, 4.931, 16.817], [5.223, 9.661, 20.956], [10.433, 3.008, 20.471], [10.398, 5.805, 22.756], [1.646, 4.686, 23.042], [3.401, 0.549, 22.753], [3.399, 5.797, 22.747], [3.705, 9.63, 18.95], [10.401, 0.554, 22.745], [8.888, 6.835, 16.549], [1.769, 5.774, 18.937], [6.901, 7.273, 24.138], [1.649, 0.871, 24.566], [5.138, 7.188, 20.306], [5.15, 0.58, 19.451], [1.646, 3.314, 24.516], [4.494, 10.54, 16.323], [8.568, 9.702, 20.842], [5.146, 3.315, 24.52], [8.576, 5.765, 19.294], [3.398, 3.271, 22.56], [10.653, 3.029, 16.136], [6.817, 3.148, 20.479], [8.648, 6.125, 24.572], [7.015, 9.204, 14.539], [1.417, 4.505, 20.628], [1.72, 9.6, 20.933], [5.147, 1.887, 20.934], [10.399, 8.528, 22.559], [6.9, 8.526, 22.555], [6.918, 8.355, 20.422], [10.4, 7.275, 24.144], [5.15, 6.124, 24.561], [8.649, 4.448, 20.891], [10.401, 3.278, 22.558], [8.68, 1.917, 20.307], [3.401, 7.27, 24.134], [3.4, 8.523, 22.551], [10.401, 2.022, 24.14], [6.902, 0.554, 22.748], [6.901, 2.019, 24.143], [3.457, 3.184, 20.421], [6.872, 9.777, 18.839], [8.651, 0.872, 24.566], [1.65, 9.937, 23.037], [3.4, 2.02, 24.144], [10.435, 8.221, 20.556], [3.49, 4.7, 19.026], [8.649, 8.567, 24.511], [3.427, 8.244, 20.466], [5.149, 8.565, 24.509], [8.652, 3.313, 24.513], [5.149, 4.682, 23.041], [6.901, 5.801, 22.75], [8.65, 4.689, 23.043], [0.136, 1.761, 18.563], [7.129, 7.08, 18.721], [10.353, 6.791, 19.0], [1.652, 8.565, 24.51], [5.151, 9.936, 23.037], [5.194, 4.365, 20.954], [8.661, 0.341, 18.893], [1.652, 6.124, 24.567], [5.238, 7.703, 17.102], [6.895, 3.275, 22.562], [1.74, 7.127, 20.561], [10.352, 9.555, 19.084], [1.522, 6.347, 13.779], [7.308, 8.414, 16.618], [1.797, 0.418, 19.126], [4.198, 1.214, 14.545], [0.454, 8.551, 14.921], [10.607, 8.173, 17.159], [1.652, 2.023, 20.704], [1.741, 9.816, 17.04], [9.955, 5.229, 15.474], [8.505, 2.007, 17.387], [8.606, 7.153, 20.772], [8.025, 4.036, 15.543], [0.195, 0.457, 15.564], [3.259, 5.307, 15.456], [2.974, 7.701, 15.439], [6.491, 3.216, 17.072], [9.001, 9.84, 17.014], [3.615, 1.814, 18.902]]}, "run_times": ["melt and quench of 2 cells with the learned potential PET-MAD, 64 runs (163 atoms): 2,271 to 5,568 s each on 4 vCPUs (AMD EPYC, Intel Xeon).", "r²SCAN relaxation in VASP, 127 runs (163 atoms): 936 to 10,244 s each on 16 vCPUs (AMD EPYC, Intel Xeon).", "HSE06 single point in VASP, 4 runs (163 atoms): 1,462 to 2,427 s each on 16 vCPUs (AMD EPYC, Intel Xeon)."]}